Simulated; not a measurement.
{"formula": "CdSnSbAs", "space_group": "I2_12_12_1", "property": "phonon spectrum", "method": {"name": "harmonic phonons by finite displacements in r²SCAN+rVV10", "program": "The DFT code for the forces and phonopy 4.13 for the dynamical matrices, with our own scripts for the force constants, their interpolation and the sums", "known_error": "In our tests on crystals that r²SCAN makes metals without moments, the entropy at 298 K was typically 2% from the measured one and at worst 13% too low (13 crystals), the highest optical frequency at Γ, without any longitudinal shift, typically 4% and at worst 14% (14), and the zone's boundary wasn't tested. Those tests had phonopy's usual interpolation, and not this one, which hasn't been tested against measurement. It's least sure for the softest sound waves, which it can make too stiff or too soft, and so for the displacements, above all in layers, chains or molecules."}, "notes": ["The force constants are from frozen waves at 5 distinct wavevectors, on a superlattice that is at least 12 Å across.", "The electrons are smeared by 0.15 eV, which weakens any anomaly that comes from the Fermi surface.", "The sums over the modes are given whether or not the crystal survives to each temperature, and leave out anharmonicity, thermal expansion and the electrons' part.", "The k-points can move a metal's low modes far: in our tests a denser mesh raised one by half in one metal, and made a large imaginary one real in another.", "An instability that the Fermi surface causes between the calculated wavevectors could be missed, as could a weak one to a uniform strain.", "The Debye temperature is that of a Debye spectrum with the same mean frequency, and can lie far from the usual one, which rests on the sound waves.", "Wavevectors q are in the reciprocal axes of the conventional cell.", "The values leave out spin–orbit coupling."], "caution": "Some of these results are doubtful; see the notes after them.", "structure": {"cell": {"a": 6.282, "b": 6.355, "c": 12.459}, "sites": [["Cd", "4c", 0, 0.25, 0.1119], ["Sn", "4c", 0, 0.25, 0.619], ["Sb", "4a", 0.758, 0, 0.25], ["As", "4b", 0.25, 0.9909, 0]], "relaxed_in": "r²SCAN+rVV10", "starting_structure": "a calculated one from the Open Quantum Materials Database"}, "values": {"has_imaginary_modes": false, "highest_frequency_cm-1": 216, "optical_frequencies_at_gamma_cm-1": [35, 36, 53, 59, 63, 66, 127, 129, 145, 149, 157, 160, 163, 183, 184, 186, 191, 202, 206, 210, 211], "frequencies_at_zone_boundary_cm-1": {"q = (1/2, 1/2, 0)": [31, 32, 34, 35, 39, 44, 59, 62, 108, 110, 128, 131, 158, 160, 163, 166, 183, 184, 190, 192, 203, 205, 211, 212], "q = (0, 0, 1)": [31, 33, 36, 41, 42, 44, 44, 48, 87, 94, 137, 144, 160, 161, 161, 178, 181, 184, 191, 191, 199, 210, 211, 213], "q = (1/2, 0, 1/2)": [36, 39, 43, 49, 52, 54, 65, 65, 92, 94, 123, 124, 150, 159, 161, 166, 182, 183, 191, 194, 201, 205, 215, 216], "q = (0, 1/2, 1/2)": [38, 39, 44, 47, 50, 57, 60, 67, 92, 95, 120, 125, 153, 155, 164, 169, 171, 186, 192, 199, 200, 204, 213, 216]}, "dispersion_cm-1": {"(ζ, 0, 0)": {"ζ = 0": [0, 0, 0, 35, 36, 53, 59, 63, 66, 127, 129, 145, 149, 157, 160, 163, 183, 184, 186, 191, 202, 206, 210, 211], "ζ = 1/4*": [24, 27, 37, 41, 45, 52, 59, 64, 69, 120, 123, 142, 150, 155, 159, 166, 183, 183, 188, 193, 202, 203, 213, 213], "ζ = 1/2*": [36, 39, 40, 45, 52, 60, 62, 64, 88, 103, 112, 133, 146, 159, 162, 167, 182, 186, 191, 193, 200, 205, 215, 216], "ζ = 3/4*": [36, 38, 41, 42, 47, 49, 53, 54, 90, 99, 121, 139, 152, 161, 165, 171, 183, 187, 191, 193, 199, 206, 213, 215], "ζ = 1": [31, 33, 36, 41, 42, 44, 44, 48, 87, 94, 137, 144, 160, 161, 161, 178, 181, 184, 191, 191, 199, 210, 211, 213]}, "(0, ζ, 0)": {"ζ = 0": [0, 0, 0, 35, 36, 53, 59, 63, 66, 127, 129, 145, 149, 157, 160, 163, 183, 184, 186, 191, 202, 206, 210, 211], "ζ = 1/4*": [24, 26, 40, 40, 45, 49, 59, 64, 67, 122, 123, 140, 152, 156, 159, 165, 175, 186, 192, 194, 201, 206, 209, 214], "ζ = 1/2*": [37, 39, 41, 43, 52, 60, 63, 63, 88, 107, 111, 131, 148, 161, 162, 170, 171, 186, 193, 199, 200, 204, 212, 216], "ζ = 3/4*": [36, 38, 41, 43, 48, 50, 52, 52, 91, 98, 124, 134, 154, 163, 165, 175, 176, 186, 192, 196, 199, 208, 212, 214], "ζ = 1": [31, 33, 36, 41, 42, 44, 44, 48, 87, 94, 137, 144, 160, 161, 161, 178, 181, 184, 191, 191, 199, 210, 211, 213]}, "(0, 0, ζ)": {"ζ = 0": [0, 0, 0, 35, 36, 53, 59, 63, 66, 127, 129, 145, 149, 157, 160, 163, 183, 184, 186, 191, 202, 206, 210, 211], "ζ = 1/4*": [13, 13, 24, 35, 37, 52, 57, 60, 63, 129, 132, 140, 151, 153, 163, 167, 183, 184, 187, 192, 202, 206, 210, 211], "ζ = 1/2*": [24, 24, 36, 38, 44, 50, 52, 54, 56, 126, 133, 138, 155, 155, 162, 174, 183, 184, 188, 192, 200, 208, 211, 211], "ζ = 3/4*": [30, 32, 35, 39, 43, 47, 47, 50, 70, 109, 136, 142, 158, 159, 162, 177, 182, 184, 190, 192, 199, 210, 211, 212], "ζ = 1": [31, 33, 36, 41, 42, 44, 44, 48, 87, 94, 137, 144, 160, 161, 161, 178, 181, 184, 191, 191, 199, 210, 211, 213]}}, "density_of_states": {"bin_width_cm-1": 20, "percent_of_modes": [0, 13, 16, 6, 2, 5, 8, 7, 12, 15, 16]}, "mean_frequency_cm-1": 127, "mean_frequency_by_element_cm-1": {"Cd": 96, "Sn": 128, "Sb": 122, "As": 160}, "debye_temperature_of_the_mean_frequency_K": 243, "widest_gap_cm-1": 0, "zero_point_energy_meV_per_atom": 23.5, "vibrational_free_energy_meV_per_atom": {"50 K": 22, "100 K": 15, "200 K": -12, "298 K": -51, "600 K": -213, "1000 K": -488}, "vibrational_entropy_J_per_K_mol_atoms": {"50 K": 8.2, "100 K": 18.4, "200 K": 33.0, "298 K": 42.4, "600 K": 59.5, "1000 K": 72.1}, "isochoric_heat_capacity_J_per_K_mol_atoms": {"50 K": 10.9, "100 K": 18.5, "200 K": 22.9, "298 K": 24.0, "600 K": 24.7, "1000 K": 24.9}, "isochoric_specific_heat_at_298_K_J_per_g_K": 0.224, "mean_on_site_force_constant_N_per_m": {"Cd": 82, "Sn": 146, "Sb": 133, "As": 130}, "rms_displacement_along_one_axis_at_298_K_Å": {"Cd": 0.146, "Sn": 0.115, "Sb": 0.119, "As": 0.118}, "rms_displacement_along_one_axis_at_0_K_Å": {"Cd": 0.048, "Sn": 0.041, "Sb": 0.041, "As": 0.045}, "rms_displacement_by_axis_at_298_K_Å": {"Cd": {"a": 0.147, "b": 0.144, "c": 0.146}, "Sn": {"a": 0.118, "b": 0.116, "c": 0.111}, "Sb": {"a": 0.119, "b": 0.121, "c": 0.117}, "As": {"a": 0.116, "b": 0.114, "c": 0.125}}}, "ground_state": {"method": "r²SCAN+rVV10", "program": "dft", "energy_above_hull_meV_per_atom": 21, "magnetic_order": "none"}, "notes_on_the_results": {"notes": ["For the interpolation, each force constant is shared among its pair's periodic images, with weights that fall as the seventh power of their distance, and the shares are then adjusted to meet Born and Huang's conditions of rotational invariance and zero stress. That leaves the modes at the superlattice's own wavevectors as they were calculated.", "The zone's boundary is listed only where a wave doubles the cell. The softest mode there has 41% of its kinetic energy on Cd, 38% on Sb and 14% on Sn. Cd moves furthest.", "The spectrum has no gap wider than 6 cm⁻¹.", "It's calculated as a metal, without LO–TO splitting, so if the real crystal has a gap, the top of each band of modes may be too low.", "The dispersion's lines are in the reciprocal axes of the conventional cell, and run from Γ up to the wave that doubles the primitive cell. A point with * is interpolated, which is least sure for the lowest branches, and can make a real mode imaginary, or an imaginary one real.", "The remaining notes are on the crystal's structure and ground state.", "The ground state's bands, in r²SCAN+rVV10, touch or overlap only slightly, and that functional can close a real gap."]}, "run_times": {"this_property": ["r²SCAN+rVV10 single point, 59 runs: from 16 s (8 atoms, 384 k-points) to 69 s (16 atoms, 192 k-points) on 16 vCPUs (AMD EPYC), summing to 46 min.", "phonopy, phonon spectrum and thermal properties from given force constants (8 atoms): 2 s on 4 vCPUs (AMD EPYC).", "phonopy, phonon spectrum and thermal properties from given force constants (8 atoms): 2 s on 1 vCPU (Intel Xeon).", "phonopy, phonon density of states from given force constants (8 atoms): 1 s on 1 vCPU (Intel Xeon).", "phonopy, phonon dispersion from given force constants (8 atoms): 1 s on 1 vCPU (Intel Xeon).", "Together these used 12 vCPU-hours."]}}